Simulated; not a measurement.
{"formula": "Ba5Al2As6", "space_group": "Pbam", "property": "band gap under pressure", "method": {"name": "r²SCAN+rVV10, from cells of slightly less and more volume with the shape and atoms relaxed, at 0 K", "program": "dft", "known_error": "In our tests of r²SCAN on nine mostly stiff crystals without moments, the gap's dE/d ln V was on average 1.0 eV from the measured one and its dE/dP 7 meV per GPa, though a soft crystal's error per GPa can be many times that."}, "caution": "Some of these results are doubtful; see the notes after them.", "values": {"gap_slope_with_pressure_meV_per_GPa": -3.1, "gap_slope_with_log_volume_eV": 0.13, "least_direct_gap_slope_with_log_volume_eV": 0.11, "hydrostatic_bulk_modulus_GPa": 41.8}, "structure": {"cell": {"a": 12.706, "b": 14.295, "c": 4.393}, "sites": [["Ba", "2a", 0, 0, 0], ["Ba", "4g", 0.0866, 0.2559, 0], ["Ba", "4g", 0.1746, 0.5084, 0], ["Al", "4h", 0.1766, 0.7046, 0.5], ["As", "4g", 0.1608, 0.7996, 0], ["As", "4h", 0.0021, 0.412, 0.5], ["As", "4h", 0.1648, 0.102, 0.5]], "relaxed_in": "r²SCAN+rVV10", "starting_structure": "a calculated one from the Alexandria database"}, "ground_state": {"method": "r²SCAN+rVV10", "program": "dft", "energy_above_hull_meV_per_atom": 66, "band_gap_eV": 0.35, "magnetic_order": "none"}, "notes_on_the_results": {"notes": ["With 1% less and more volume (steps of 0.01 in ln V), and the shape and atoms relaxed, the pressure changes by +0.43 and −0.41 GPa, which is a bulk modulus of 41.8 GPa. Each 1% of volume changes a by 0.28%, b by 0.40% and c by 0.32%.", "The r²SCAN+rVV10 gap changes by −2 meV when squeezed and by +1 meV when stretched, so dE/d ln V is 0.13 eV and dE/dP is −3.1 meV per GPa.", "The gap stays direct, so the least direct gap has nearly the same slope.", "A slope of under 1 eV in the volume is within the method's error, so even its sign is unsure.", "The remaining notes are on the crystal's structure and ground state.", "In r²SCAN+rVV10, a gap as narrow as this crystal's is often half the real one, or less."]}, "run_times": {"this_property": ["r²SCAN+rVV10 relaxation in a fixed cell, 6 runs (26 atoms, 60 k-points): from 21 s (1 step) to 92 s (6 steps) on 16 vCPUs (Intel Xeon), summing to 5.8 min.", "r²SCAN+rVV10 single point with band energies, 3 runs (26 atoms, 32 k-points, bands at 23 k-points): 25 to 34 s each on 16 vCPUs (Intel Xeon), summing to 87 s.", "Together these used 1.9 vCPU-hours."]}}